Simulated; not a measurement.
{"formula": "Pd6PtCu5", "space_group": "Cmmm", "property": "orbital make-up of the electronic states", "method": {"name": "r²SCAN, with Löwdin's projections of the states", "program": "our DFT code", "known_error": "In our tests on 61 crystals, our DFT code and VASP agreed within 0.05 eV on a centre and 1 point on a share nine times in ten, but another choice of orbitals often changes a share by 10 to 60% of itself, and typically moves a centre by 0.1 eV, or by 0.3 for an early metal's d and 0.7 for a metal's p."}, "notes": ["Our DFT code projects the states on free atoms' orbitals, made orthogonal by Löwdin's method, and our own script averages over energy, so counts and shares are approximate.", "A shell's centre is the mean energy of the middle 80% of its filled states, over all its element's atoms, and its marks are the means around their 10% and 90% points. Its count includes its share of the bonds, so a formally empty shell has one too.", "Energies are from the Fermi level, and states are counted down to −12 eV. A shell may have gaps between its marks, so its centre is a mean and needn't be a level. Weight in a distant band can pull a mark far out, and the centre too.", "Densities of states are of both spins, and are converged to about 5%, except beside narrow peaks and in dips. Those at the Fermi level are averaged over about 0.1 eV, so beside a steep edge they take in its tail.", "The rest of the states lies in shells that aren't named, such as most elements' outer s, or in no orbital, as between the atoms. Most metals' empty p shells aren't projected on, so their neighbours' counts and shares take in part of that weight.", "These states are calculated without spin–orbit coupling, which would split Pt 5d."], "structure": {"cell": {"a": 3.851, "b": 11.628, "c": 7.295}, "sites": [["Pd", "4k", 0, 0, 0.2598], ["Pd", "8n", 0, 0.3316, 0.2562], ["Pt", "2b", 0.5, 0, 0], ["Cu", "2c", 0.5, 0, 0.5], ["Cu", "4i", 0, 0.1665, 0], ["Cu", "4j", 0, 0.1671, 0.5]], "relaxed_in": "r²SCAN", "starting_structure": "a calculated one from the Alexandria database"}, "values": {"filled_shells": {"Pd 4d": {"electrons_per_atom": 9.4, "centre_eV": -2.65, "lower_mark_eV": -4.8, "upper_mark_eV": -0.6}, "Pt 5d": {"electrons_per_atom": 9.1, "centre_eV": -2.97, "lower_mark_eV": -5.1, "upper_mark_eV": -0.5}, "Cu 3d": {"electrons_per_atom": 9.8, "centre_eV": -2.17, "lower_mark_eV": -3.8, "upper_mark_eV": -0.8}}, "states_at_the_fermi_level_per_eV_per_atom": 0.73, "mean_states_per_eV_per_atom_in_ranges_from_the_fermi_level": {"−1.5 to 0 eV": 1.86, "−0.3 to 0 eV": 1.13, "0 to 0.3 eV": 0.55, "0 to 1.5 eV": 0.32}, "shares_at_the_fermi_level_percent": {"Pd 4d": 55, "Pt 5d": 15, "Cu 3d": 15, "the rest": 15}, "states_at_the_fermi_level_per_eV_per_atom_of_its_element": {"Pd 4d": 0.8, "Pt 5d": 1.33, "Cu 3d": 0.26}}, "ground_state": {"method": "r²SCAN", "program": "our DFT code", "energy_above_hull_meV_per_atom": 22, "magnetic_order": "none"}, "notes_on_the_results": {"notes": ["Within 1.5 eV of the Fermi level the density of states, per eV and atom and averaged over about 0.1 eV, is highest (2.34) at −1.10 eV. Within 1.5 eV of the Fermi level it is lowest (0.21) at the upper end of that range."]}, "run_times": {"this_property": ["Our DFT code, r²SCAN single point with density of states (12 atoms, 500 k-points, 2,916-point k-mesh for the density of states): 33 s on 16 vCPUs (AMD EPYC)."]}}